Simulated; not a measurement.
{"formula": "LiCe4OS6", "space_group": "P6_3mc", "property": "relaxed structure and formation energy", "method": {"name": "r²SCAN", "program": "dft", "known_error": "On compounds other than oxides and halides in our tests, it missed measured formation enthalpies by 0.06 eV per atom and volumes by 1.6% on average. Its competing phases and elements may have used any of our builds. Put on one zero, their energies agreed within 0.13 meV per atom in nine of ten, but about one magnetic run in fifty ended in another state."}, "notes": ["A learned potential took the relaxation's first steps, and DFT finished it. No distortion of lower symmetry was looked for, except any that an order of spins or orbitals brings, so the crystal may be unstable against one.", "The hull is built from a list of measured and predicted phases of these elements, in the same method. Most of those were relaxed by a learned potential and then loosely by DFT, which in a few left the potential's cell as it was.", "The states at the Fermi level are averaged over about 0.1 eV.", "A label such as Ce1 counts that element's sites, in the structure's order.", "The formation energy is relative to bcc Li, fcc Ce, O₂ molecules and orthorhombic S₈.", "Our list of phases has no other structure of this formula, so none was compared.", "r²SCAN leaves the 4f electron of trivalent Ce at the Fermi level, which can make an insulator a metal. A partly filled 4f shell has several states in r²SCAN, and a calculation can end in one that is up to 0.1 eV per atom above the lowest.", "r²SCAN can give a metal moments that are too large, or that the real one lacks, and can choose the wrong order.", "The moment on Ce is the spin alone, without the orbital moment, which opposes the spin and is usually larger."], "caution": "Some of these results are doubtful; see the notes after them.", "values": {"formation_energy_eV_per_atom": -2.455, "energy_above_hull_meV_per_atom": 0, "cohesive_energy_eV_per_atom": 5.62, "band_gap_eV": 0.0, "states_at_fermi_level_per_eV_per_atom": 1.07, "unenhanced_sommerfeld_coefficient_mJ_per_K2_per_mol_of_atoms": 2.53, "density_g_per_cm3": 5.13, "volume_Å3_per_atom": 20.93, "magnetic_order": "ferromagnetic", "kind_of_order_is_decided_in_this_method": false, "net_moment_μB_per_formula_unit": 3.0, "dimensions_of_bonding": 3, "is_polar": true, "nearest_neighbours_Å": {"Ce–O": 2.35, "Li–S": 2.47, "Ce–S": 2.8}, "neighbours": {"Li": "6 S (3 at 2.47 and 3 at 2.94 Å) [LiS₆ octahedron, uneven bonds, angles 76 to 95°]", "Ce1": "1 O at 2.37 Å and 6 S (3 at 2.80 and 3 at 3.28 Å) [3 more S at 3.56 Å]", "Ce2": "1 O at 2.35 Å and 7 S (2 at 2.84, 3 at 2.88 and 2 at 3.20 Å)", "O": "4 Ce (3 at 2.35 and 1 at 2.37 Å)", "S1": "2 Li at 2.47 and 2.94 Å and 4 Ce (2 at 2.84, 1 at 2.88 and 1 at 3.28 Å)", "S2": "5 Ce (1 at 2.80, 2 at 2.88 and 2 at 3.20 Å)"}, "shortest_distances_of_other_pairs_Å": {"Li–Ce": 3.39, "Li–Li": 3.41, "Ce–Ce": 3.84}, "lowest_mixture_of_other_formulas": [{"formula": "Ce3S5", "space_group": "Pnma", "share_of_atoms": 0.333, "formation_energy_eV_per_atom": -2.314, "structure_is_by_analogy": true}, {"formula": "LiCeS2", "space_group": "Pnma", "share_of_atoms": 0.333, "formation_energy_eV_per_atom": -2.09, "structure_is_by_analogy": true}, {"formula": "Ce4O4S3", "space_group": "Pbam", "share_of_atoms": 0.229, "formation_energy_eV_per_atom": -3.19, "structure_is_from": "the Materials Project"}, {"formula": "Ce2S3", "space_group": "Pnma", "share_of_atoms": 0.104, "formation_energy_eV_per_atom": -2.422, "structure_is_from": "the Materials Project"}], "energy_above_that_mixture_meV_per_atom": -3}, "structure": {"cell": {"a": 9.223, "c": 6.818}, "sites": [["Li", "2a", 0, 0, 0], ["Ce", "2b", "1/3", "2/3", 0.2363], ["Ce", "6c", 0.1946, 0.8054, 0.6988], ["O", "2b", "1/3", "2/3", 0.5844], ["S", "6c", 0.1302, 0.8698, 0.3046], ["S", "6c", 0.4682, 0.5318, 0.975]], "relaxed_in": "r²SCAN", "before_relaxation": {"source": "a guess, made by putting other elements into another crystal's structure, and relaxing or resizing it with learned potentials", "space_group": "P6_3mc", "cell": {"a": 9.232, "c": 6.812}, "sites": [["Li", "2a", 0, 0, 0], ["Ce", "2b", "1/3", "2/3", 0.2337], ["Ce", "6c", 0.1945, 0.8055, 0.6954], ["O", "2b", "1/3", "2/3", 0.5797], ["S", "6c", 0.1303, 0.8697, 0.3036], ["S", "6c", 0.4686, 0.5314, 0.9743]]}}, "notes_on_the_results": {"notes": ["Through its 6 S, Li shares faces with 2 Li and 3 Ce, edges with 3 Ce, and corners with 9 Ce. Through its 1 O and 6 S, Ce1 shares edges with 12 Ce, and corners with 6 Li. Through its 1 O and 7 S, Ce2 shares faces with 1 Li and 2 Ce, edges with 1 Li and 8 Ce, and corners with 1 Li and 6 Ce.", "The relaxed crystal is itself among the listed phases, one built by analogy with a form of La₄MnOS₆.", "The magnetic order is undecided, since the lowest states are too close to rank with confidence.", "A distortion to a lower symmetry shifts atoms by up to 0.07 Å, which is averaged out in the structure that is given.", "Any gap is under 0.05 eV. Its Fermi level lies about 0.1 eV below a gap of about 0.5 eV, with 2 holes between them for every 24 atoms."]}, "run_times": {"relaxation_and_ground_state": ["The learned potential PET-MAD, first guess at the structure, which DFT may not use (24 atoms): 13 s on 4 vCPUs (AMD EPYC).", "r²SCAN single point (24 atoms, 36 k-points, spin-polarised): 7.6 min on 4 vCPUs (Intel Xeon).", "r²SCAN single point, 43 runs: from 1.9 min to 71 min (both of those: 24 atoms, 150 k-points, spin-polarised, light settings) on 16 vCPUs, summing to 18 h.", "r²SCAN single point, 4 runs (spin-polarised): from 72 min (24 atoms, 288 k-points) to 2.8 h (48 atoms, 108 k-points, light settings) on 32 vCPUs, summing to 7.9 h.", "r²SCAN relaxation, 4 runs (24 atoms, spin-polarised, 7 steps): from 6.7 min (96 k-points) to 33 min (288 k-points) on 16 vCPUs, summing to 60 min.", "r²SCAN relaxation, 2 runs (spin-polarised, 10 steps): 95 min (24 atoms, 192 k-points) and 3.9 h (48 atoms, 45 k-points) on 32 vCPUs (Intel Xeon).", "r²SCAN single point, with its SCF unconverged, 8 runs (spin-polarised): from 7.3 min (24 atoms, 90 k-points, light settings) to 61 min (48 atoms, 144 k-points) on 16 vCPUs, summing to 4.4 h.", "r²SCAN single point, 5 runs (24 atoms, spin-polarised, light settings): from 70 s (80 k-points) to 12 min (150 k-points) on 16 vCPUs, summing to 31 min.", "r²SCAN relaxation, with its SCF unconverged, 4 runs (spin-polarised): from 7.8 min (24 atoms, 96 k-points) to 31 min (48 atoms, 45 k-points) on 16 vCPUs, summing to 78 min.", "r²SCAN relaxation, with its SCF unconverged (24 atoms, 96 k-points, spin-polarised, 2 steps): 63 min on 32 vCPUs (Intel Xeon).", "r²SCAN relaxation (24 atoms, 80 k-points, spin-polarised, 7 steps): 4.6 min on 16 vCPUs (Intel Xeon).", "r²SCAN single point with band energies, with its SCF unconverged (24 atoms, 192 k-points, bands at 96 k-points, spin-polarised): 15 min on 16 vCPUs (AMD EPYC).", "r²SCAN single point with band energies, 3 runs (24 atoms, 192 k-points, spin-polarised): from 9.8 min (bands at 96 k-points) to 34 min (bands at 8 k-points) on 16 vCPUs, summing to 62 min.", "Together these used 886 vCPU-hours."]}}